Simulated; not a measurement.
{"step": "Ru(chd)(CO)3* → Ru(CO)3* + chd*", "covered_by": "H*, 12 in the cell, or 7.5 a nm²", "abbreviations": {"chd": "1,3-cyclohexadiene, C6H8"}, "face": "Ru(0001)", "about": "Part of a network of reactions for the thermal atomic layer deposition of Ru on itself. The slab was cut from the crystal at rev-vdW-DF2's lattice (a = 2.711, c = 4.276 Å), and is 6.4 Å thick, with its lowest 50% of atoms held. In rev-vdW-DF2's tests of this slab with Cl, CO and an adatom, a finer k-mesh than the energies' moved an energy of adsorption by up to 0.01 eV (0.5%), a wider cell (where the site was the same) by 0.01 eV (0.6%), and more held layers by 0.07 eV (3.3%), where the percentages are of those energies' mean size.", "method": "Plane-wave PAW DFT in our DFT code. rev-vdW-DF2 made the structures and vibrations, from starts that learned potentials proposed, and r²SCAN+rVV10, optB88-vdW and RPBE are single points on those structures. optB88-vdW is close kin to rev-vdW-DF2, so their agreement shows little. RPBE has no dispersion, so it binds large fragments too weakly, to the slab and to each other. A star marks what is adsorbed. Energies are electronic, with no zero-point energy unless they say so. PET-MAD ran with D3 dispersion. The slab is Ru100, with its lowest 50 atoms held, in a cell of 1.59 nm² by 25 Å, with a dipole correction. Its k-mesh is 2×2 shifted for structures and 3×3 shifted for energies, which are extrapolated from a Gaussian smearing of 0.2 eV. Each energy had a search for lower electronic states. rev-vdW-DF2's also tested for a magnet, and the other methods have spin only where it found one. In a bond or a structure the slab's atoms are marked (s) and the layer's (l), and z is from the slab's highest atom under the layer alone. Atoms count as bonded within 1.22 times the sum of their covalent radii plus 0.1 Å, and hollows of different stacking aren't told apart. Wavenumbers are with the slab held still, so by the reduced mass the stretch of a bond to one of its atoms is too low, by up to about half where that atom is much the lighter. The layer is held still too, so the stretch of a heavy atom's bond to one of its light atoms can be several times too low. The layer's copies are spectators, and whatever the equation names is added to them. Every structure has that same count, which stay whole on the slab but are arranged anew, and its energy is taken against the layer alone, as its own search arranged it, which needn't be the lowest way. What is added can squeeze the spectators into the rest of a small cell, which can cost more than on a wide face at this coverage. Only a metal atom that is added, bare or in a complex, may bond to spectators, and not if one of its ligands is their like. Any other bond to one counts as another species, and so as another step. Whether such a layer would form, or last at a process's temperature, isn't tested here. Each reactant and product is at its lowest found, in a cell of its own with the whole layer. But Ru(chd)(CO)3* was sought by landing the free molecule, so a lower form may lie behind a barrier. A path may pass through such a form, and the values still count from the given one.", "the_layer_alone_in_rev-vdW-DF2": {"copies_by_their_bonds": {"H to 3 Ru": 12}}, "search": "The learned potential PET-MAD began 64 scans, tried tops in 128 further arrangements of the spectators, and refined the lowest. DFT tried 2 of its lowest paths, and a lower one may exist. Moves between sites, of the spectators too, are taken to be faster than the step.", "known_errors": ["Against 15 barriers of small molecules on Ru, Rh, Ir and NiAl, derived from measurements (three are those of functionals that match molecular beams, one of them RPBE), the mean absolute error was 0.41 eV (46% of the mean size) in rev-vdW-DF2, 0.50 (55%) in r²SCAN+rVV10, 0.35 (39%) in optB88-vdW and 0.16 (18%) in RPBE. On average rev-vdW-DF2 put the 7 from the gas 0.56 eV (77%) too low, the 5 splittings on the surface 0.29 eV (31%) too low and the 3 recombinations 0.28 eV (22%) too high. In rev-vdW-DF2, 29 differences between them of over 0.2 eV (0.87 on average) were 58% off, and 86% had the right sign. So rev-vdW-DF2 missed our pass mark (0.2 eV and 25%, with differences under 50% off and 85% right in sign). RPBE met it. Trends between faces are barely tested. No measured case had a halogen, a precursor or a large ligand, or was on Mo or a silicide.", "In all 26 whole reactions that were checked against tabulated enthalpies (of metal halides, carbonyls and RuO₄), all four methods put the way from the gaseous precursor to the film too far uphill, by a mean 1.6 to 1.9 eV a molecule (47% to 57% of the mean size). Their spread doesn't show this error, and how it's shared among the steps is unknown.", "That check is of clean faces. Among spectators only two values were checked, water's binding among O on Ru and CO's barrier to burning among O on Rh (with 0.44 of a layer, against the measured 0.5), and the mean absolute error was 0.18 eV (20% of the mean size) in rev-vdW-DF2, 0.33 (37%) in r²SCAN+rVV10, 0.18 (21%) in optB88-vdW and 0.27 (30%) in RPBE. These are too few for a pass.", "A lower arrangement may exist. A fragment that is no step's reactant has seldom had such a start.", "Of 161 random states and tops on covered faces, a search twice as long from another seed found one lower by over 0.1 eV for 29 (18%), by 1.12 eV at most, and only a higher one for 25. It found one for 1 of the 2 that had none.", "In 14 random cases with no spin in the narrower cells, VASP's r²SCAN+rVV10 gave the saddles' heights over their two ends within 0.008 eV of this program's on average (1.0% of their mean size), and 0.04 eV at worst."], "outcome": "The top is a saddle that was converged on DFT's forces, with a negative curvature along its mode. DFT relaxations from its two sides gave the structures before and after it. Those could stop at 0.05 eV/Å, so either may be a shelf and no true minimum. It's the highest point of a path of several stages, not all of which DFT followed.", "top_above_the_reactants_eV": {"covered": {"rev-vdW-DF2": 1.71, "r²SCAN+rVV10": 1.88, "optB88-vdW": 1.55, "RPBE": 1.79, "range": "0.33 eV, 19% of their mean size (0.33 eV without RPBE)"}}, "top_above_the_free_molecule_eV": {"covered": {"rev-vdW-DF2": -1.8, "r²SCAN+rVV10": -2.27, "optB88-vdW": -1.68, "RPBE": 0.89, "range": "3.16 eV, 190% of their mean size (0.59 eV without RPBE)", "signs": "differ, but only by RPBE's"}}, "entrance": "PET-MAD pressed the molecule through the layer onto the slab and lifted it off in several ways, and DFT relaxed only the highest point of the lowest one or two, with the height of its centre held and springs that keep its bonds from stretching far, which can raise it. A point whose layer then moved by over 0.8 Å is passed over, so the easiest way in may be lower. It lay 2.4 Å from the slab, and at -0.55 eV against the free molecule in rev-vdW-DF2. So no clear barrier over the gas was seen, but the potential may hide one further in.", "rates": {"about": "By transition-state theory, at kT/h over the highest in free energy of the top and the two sides, with no tunnelling, diffusion or count of equivalent paths. Where two fragments meet, a constant is per site, and is to be multiplied by both coverages. The adsorbate's atoms vibrate harmonically on a rigid slab, with imaginary modes and those under 50 cm⁻¹ raised to that, which understates the entropy of what is loosely bound. They leave out the layer's own vibrations and the entropy of its arrangements. The products apart have no energy here, so no rise to them is counted.", "°C": [200, 300, 400], "forward": {"rev-vdW-DF2_zero_point_change_to_the_top_eV": -0.14, "rev-vdW-DF2_prefactor_over_the_top_at_300_°C_per_s": "3.8e+14", "log10_rate_constant_per_s": {"rev-vdW-DF2": [-2.3, 0.8, 2.9], "r²SCAN+rVV10": [-4.1, -0.7, 1.7], "optB88-vdW": [-0.6, 2.2, 4.1], "RPBE": [-3.1, 0.1, 2.4], "range": [3.5, 2.9, 2.4], "range_without_RPBE": [3.5, 2.9, 2.4]}}, "from_the_gas": {"about": "Of an ideal gas that is trapped at every collision, and then either leaves or takes this step, on 15 sites a nm². It assumes a free way to where the path begins, which may be a ready hole in the layer, so the real chance may be orders of magnitude lower.", "collisions_per_site_and_s_at_10_Pa": [5000.0, 4500.0, 4200.0], "log10_chance_per_collision_if_the_way_in_is_free": {"rev-vdW-DF2": [0.0, 0.0, 0.0], "r²SCAN+rVV10": [0.0, 0.0, 0.0], "optB88-vdW": [0.0, 0.0, 0.0], "RPBE": [-14.5, -12.9, -11.8], "range": [14.5, 12.9, 11.8], "range_without_RPBE": [0.0, 0.0, 0.0]}}}, "in_rev-vdW-DF2": {"apart": {"Ru(chd)(CO)3*": "Ru to 3 Ru; C to 3 Ru (×3); O to 1 Ru (×3)"}, "along_the_path": {"before": {"eV_against_the_top_on_the_structures_mesh": -0.15, "parting_Ru1–C14_Å": 2.26, "bonded": "Ru to 3 Ru; C to 1 Ru (×2); C to 3 Ru (×2); H to 1 Ru; O to 1 Ru"}, "top": {"eV_against_the_top_on_the_structures_mesh": 0.0, "parting_Ru1–C14_Å": 2.6, "bonded": "Ru to 3 Ru; C to 1 Ru (×2); C to 2 Ru; H to 1 Ru; C to 3 Ru; O to 1 Ru"}, "after": {"eV_against_the_top_on_the_structures_mesh": -0.32, "parting_Ru1–C14_Å": 4.34, "bonded": "Ru to 3 Ru; C to 2 Ru (×2); H to 1 Ru (×2); C to 3 Ru; O to 1 Ru"}}, "at_the_top": {"bonds_to_the_slab_Å": {"Ru1–Ru(s)": [2.58, 2.65, 2.97], "C2–Ru(s)": [2.48], "C4–Ru(s)": [2.29, 2.37], "H5–Ru(s)": [1.95], "C6–Ru(s)": [2.21], "C18–Ru(s)": [2.1, 2.16, 2.24], "O19–Ru(s)": [2.17]}, "own_bonds_Å": {"C2–C4": 1.46, "C4–H5": 1.15, "C4–C6": 1.44, "C6–C8": 1.52, "C8–C11": 1.55, "C2–C14": 1.4, "C11–C14": 1.51, "Ru1–C16": 1.9, "C16–O17": 1.16, "Ru1–C18": 2.17, "C18–O19": 1.26, "Ru1–C20": 1.88, "C20–O21": 1.16}, "bader_charge_e": -0.84, "bader_charges_e": {"Ru1": 0.52, "C2": -0.1, "C4": -0.2, "C6": -0.13, "C8": 0.05, "C11": 0.05, "C14": -0.07, "C16": 0.85, "O17": -1.12, "C18": 0.33, "O19": -1.05, "C20": 0.92, "O21": -1.11}, "work_function_eV": {"the_layer_alone": 5.31, "with_it": 4.89}, "wavenumbers_cm-1": "71i 30 45 58 66 76 96 104 131 150 153 156 170 233 280 300 311 338 340 350 408 417 451 471 478 500 508 522 524 603 740 776 807 855 859 899 935 955 1013 1096 1126 1157 1179 1210 1229 1253 1315 1336 1350 1357 1396 1434 1439 1927 1975 2395 2757 2884 2897 2937 3002 3013 3027", "to_the_nearest_spectators_Å": ["C16–H(l) 2.97", "O17–H(l) 2.99", "C18–H(l) 3.10"], "structure_Å": "Ru1 0.00 0.00 2.14; C2 -2.80 1.77 2.35; H3 -3.54 0.96 2.24; C4 -3.16 3.09 1.86; H5 -4.29 3.30 1.89; C6 -2.31 4.23 2.10; H7 -2.88 5.19 2.12; C8 -1.25 4.17 3.20; H9 -1.52 4.93 3.95; H10 -0.27 4.47 2.80; C11 -1.13 2.80 3.91; H12 -0.08 2.62 4.17; H13 -1.67 2.87 4.88; C14 -1.74 1.59 3.23; H15 -1.75 0.67 3.83; C16 -0.76 -1.61 2.82; O17 -1.14 -2.54 3.38; C18 0.90 1.85 1.46; O19 1.11 2.94 2.06; C20 1.30 -0.02 3.50; O21 2.15 -0.06 4.29; Ru(s) -1.74 -1.15 0.02; Ru(s) 0.92 -1.22 -0.03; Ru(s) -0.46 1.21 -0.09; Ru(s) -3.13 1.14 -0.02; Ru(s) -4.52 3.47 -0.04; Ru(s) -1.84 3.56 0.05; Ru(s) 2.27 1.11 0.06; Ru(s) 0.94 3.54 -0.02; H(l) -3.12 -1.92 1.05; H(l) -1.78 -4.30 1.04; H(l) 3.61 0.40 1.09"}}, "notes": ["The clean face's top is no saddle."], "run_times": ["a search for a fragment's layers with the learned potential PET-MAD (138 atoms): 2,236 s on 16 vCPUs (AMD EPYC).", "anneals by molecular dynamics, and relaxations with a learned potential, and not DFT (112 atoms): 96 s on one shared H100.", "relaxations with a learned potential, and not DFT (112 atoms): 1 s on one shared H100.", "rev-vdW-DF2 relaxation of a slab in our DFT code, 4 runs (112 atoms): 59 to 76 s each on 16 vCPUs (AMD EPYC).", "rev-vdW-DF2 single point on a slab in our DFT code, with a search for lower electronic states, 4 runs (112 to 133 atoms): 41 to 1,324 s each on 16 vCPUs (AMD EPYC).", "a search for a fragment's poses with the learned potential PET-MAD (121 atoms): 662 s on 16 vCPUs (AMD EPYC).", "a search for a step's saddles with the learned potential PET-MAD, 2 runs (121 to 133 atoms): 5,382 to 7,487 s each on 16 vCPUs (AMD EPYC).", "a search for a fragment's poses among spectators with the learned potential PET-MAD (133 atoms): 954 s on 16 vCPUs (AMD EPYC).", "rev-vdW-DF2 search for a saddle and its ends in our DFT code, with the learned potential PET-MAD choosing the steps (133 atoms): 8,930 s on 16 vCPUs (AMD EPYC).", "r²SCAN+rVV10 single point on a slab in our DFT code, with a search for lower electronic states, 2 runs (112 to 133 atoms): 263 to 626 s each on 16 vCPUs (AMD EPYC).", "optB88-vdW single point on a slab in our DFT code, with a search for lower electronic states, 2 runs (112 to 133 atoms): 121 to 186 s each on 16 vCPUs (AMD EPYC).", "RPBE single point on a slab in our DFT code, with a search for lower electronic states, 2 runs (112 to 133 atoms): 62 to 168 s each on 16 vCPUs (AMD EPYC).", "rev-vdW-DF2 force constants of an adsorbate by finite differences in our DFT code, 4 runs (133 atoms): 1,556 to 2,245 s each on 16 vCPUs (AMD EPYC)."]}